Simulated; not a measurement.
{"formula": "Ba3Sr5", "space_group": "Cmmm", "property": "phonon-limited electrical resistivity", "method": {"name": "An attempt at harmonic phonons and their coupling to each spin's electrons by linear response in PBEsol, without spin–orbit coupling", "program": "dft", "known_error": "It leaves out magnons and disorder of the spins, and in our tests it gave 0.24 to 0.79 times the measured resistivities of seven magnets that are ordered at 300 K, and Fe's current a polarisation of 21%, against 77% measured in a film (arXiv:2412.20531)."}, "notes": ["It's in PBEsol since we don't run r²SCAN's linear response on magnets."], "caution": "The crystal's structure or ground state is in some doubt; see the notes after the results.", "values": {"resistivity_300K_microohm_cm": null}, "structure": {"cell": {"a": 10.011, "b": 13.828, "c": 6.871}, "sites": [["Ba", "2a", 0, 0, 0], ["Ba", "4j", 0, 0.2527, 0.5], ["Sr", "2b", 0.5, 0, 0], ["Sr", "4e", 0.25, 0.25, 0], ["Sr", "4h", 0.2478, 0, 0.5]], "relaxed_in": "r²SCAN", "starting_structure": "a calculated one from the Alexandria database"}, "ground_state": {"method": "r²SCAN", "program": "dft", "energy_above_hull_meV_per_atom": 20, "magnetic_order": "antiferromagnetic"}, "notes_on_the_results": {"notes": ["No value is given. PBEsol loses its moments, so the response would be of another state than the ground state's. Either state may be the real one.", "The remaining notes are on the crystal's structure and ground state.", "Only some starts reach its moments, and DFT often gives such a metal moments that the real one lacks, so this one's may not be real."]}, "run_times": {"this_property": ["PBEsol single point (16 atoms, 16 k-points, spin-polarised): 20 s on 4 vCPUs (Intel Xeon).", "PBEsol relaxation, 3 runs (16 atoms): from 11 s (108 k-points, spin-polarised, 2 steps) to 31 s (45 k-points, 7 steps) on 16 vCPUs, summing to 59 s.", "Together these used 17 vCPU-minutes."]}}